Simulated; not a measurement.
{"formula": "Ge3N4", "space_group": "P6_3/m", "property": "point defect", "of": {"defect": "interstitial H"}, "method": {"name": "r²SCAN supercell at one k-point, searched from several starting structures in PBEsol, corrected for its size, and set against HSE06's band edges", "program": "VASP 6.6.1, with our DFT code for the band edges and the permittivity, and pydefect 0.10.1 for the correction", "known_error": "Hydrogen's levels were 0.07 eV from measured ones on average in eight semiconductors, though in wide gaps it came out deep where a shallow state is also seen; formation energies were 0.5 eV off for Schottky and Frenkel pairs, nearly all in halides, and a like calculation of neutral oxygen vacancies was 0.8 eV off."}, "notes": ["Charges from +1 to −1 were calculated, in a supercell of 84 atoms whose images lie 10.1 Å apart. There, at one mean-value k-point, away from Γ, VASP relaxed ten defect structures with PBEsol, and then, with r²SCAN, the best at each charge that the defect held. A relaxation stops, often at its first step in the second functional, once it is predicted to gain under 4 meV more in the first or 8 meV in the second, and that gain is counted. One that runs out of steps may have up to 50 meV left. The size correction (after Kumagai and Oba) uses a static permittivity of 9.2 to 9.4 by axis.", "Only its likeliest places were calculated, so a lower one may have been missed. Only the nearest neighbours are listed, so longer bonds may be left out. HSE06 often makes so wide a gap too narrow, by a few tenths of an eV or, in the widest, by over 2 eV, so levels may lie further from one edge or both than is given, and one just inside the true gap may be missed. The edges' error also passes into the formation energies of charged states, and of those with a shallow or localised carrier.", "The remaining notes are on the crystal's structure and ground state.", "The gap in r²SCAN is typically 20 to 30% too narrow, by our tests."], "values": {"host_band_gap_eV": 3.7, "stable_charges": [1, -1], "transition_levels": [{"charges": "+1/-1", "above_valence_band_eV": 3.17, "below_conduction_band_eV": 0.53}], "formation_energy_with_fermi_level_at_valence_band_top_eV": {"+1": -1.18, "-1": 5.16}, "formation_energy_with_fermi_level_in_mid_gap_eV": 0.67, "growth_for_these_energies": {"favours_the_defect": "most", "chemical_potentials_from_elements_at_0_K_eV": {"H": -0.71}, "in_equilibrium_with": ["H₂ gas at 1000 K and 1 bar"]}}, "structure": {"cell": {"a": 8.044, "c": 3.08}, "sites": [["Ge", "6h", 0.1714, 0.4063, 0.25], ["N", "2c", "1/3", "2/3", 0.25], ["N", "6h", 0.3306, 0.3028, 0.25]], "relaxed_in": "r²SCAN", "starting_structure": "a calculated one from the Materials Project"}, "ground_state": {"method": "r²SCAN", "program": "our DFT code", "energy_above_hull_meV_per_atom": 0, "magnetic_order": "none"}, "notes_on_the_results": {"notes": ["Aligned by the mean electrostatic potential, HSE06's valence-band top lies 0.63 eV below r²SCAN's, and its conduction-band bottom 0.33 eV above r²SCAN's, whose gap is 2.74 eV with the supercell's settings. Unless it is said below, a deep level stays put while those edges move, so its depth changes by that edge's shift.", "The level (+1/−1) takes more than one electron at once (negative U), and there the charge 0 lies 0.49 eV higher by a hydrogen-like estimate.", "At a charge of +1, it has 1 N at 1.09 Å. At a charge of −1, it has 1 Ge at 1.62 Å.", "H₂ is taken as no richer than at 1000 K and 1 bar, and all else is at 0 K. With the Fermi level less than 1.18 eV above the valence-band top its energy is below zero, so it would form until it had pushed the Fermi level back."]}, "run_times": {"this_property": ["Our DFT code, r²SCAN single point (14 atoms, 72 k-points): 7 s on 4 vCPUs (AMD EPYC).", "Our DFT code, HSE06 single point (14 atoms, 72 k-points): 19 s on 16 vCPUs (AMD EPYC).", "Our DFT code, r²SCAN single point with band energies (14 atoms, 160 k-points, bands at 4 k-points): 11 s on 4 vCPUs (AMD EPYC).", "Our DFT code, r²SCAN DFPT Γ-point phonons, permittivity and Born charges with their ground state (14 atoms, 144 k-points, further k-points of its own for the field's response): 40 s on 16 vCPUs (AMD EPYC).", "pydefect, finite-size charge corrections, 14 runs: 2 to 3 s each on 4 vCPUs (AMD EPYC), summing to 35 s.", "Its runs, timed or not, include those on the perfect crystal, and any on an element, but not those behind its hull of competing phases."]}}